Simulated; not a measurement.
{"formula": "Rb2Ce2PaSe6", "space_group": "C2/m", "property": "Bader charges", "method": {"name": "r²SCAN+rVV10, with Bader's analysis of the density", "program": "our DFT code", "known_error": "In our tests on over 100 crystals, our DFT code's and VASP's mean charges of an element differed by 0.01 e in the median, and by about 0.3 e at most, in perchlorates, where our DFT code's match a calculation with all the electrons."}, "notes": ["A Bader charge is not an oxidation state: in a salt it's usually smaller, and in an alloy it also counts how the atoms share the space.", "Our own script averages the atoms' charges, and gives any maximum of the density on a bond between two like atoms of a non-metal or metalloid to those atoms.", "The values leave out spin–orbit coupling.", "The remaining notes are on the crystal's structure and ground state.", "Few compounds of Pa have been made, so a missing competing phase is likelier than usual.", "r²SCAN leaves the 4f electron of trivalent Ce at the Fermi level, which can make an insulator a metal. A partly filled 4f shell has several states in r²SCAN, and a calculation can end in one that is up to 0.1 eV per atom above the lowest.", "A partly filled 5f shell has several states in r²SCAN, and a calculation can end in one that is up to 0.1 eV per atom above the lowest, with another gap and another ranking of the magnetic orders.", "r²SCAN puts the filled 5f levels of protactinium too high and the empty ones too low, so the real gap may be much wider than r²SCAN's.", "With spin–orbit coupling a gap in r²SCAN+rVV10 is usually too narrow, so it needn't be nearer the real one than the gap without.", "r²SCAN+rVV10 can choose the wrong magnetic order, or give one to a crystal that really has none."], "caution": "The crystal's structure or ground state is in some doubt; see the notes after the results.", "structure": {"cell": {"a": 7.499, "b": 12.91, "c": 8.375, "beta": 107.6}, "sites": [["Rb", "4g", 0, 0.1699, 0], ["Ce", "4h", 0, 0.334, 0.5], ["Pa", "2c", 0, 0, 0.5], ["Se", "4i", 0.2535, 0, 0.3025], ["Se", "8j", 0.2276, 0.1617, 0.6972]], "relaxed_in": "r²SCAN+rVV10", "starting_structure": "a calculated one from the Alexandria database"}, "values": {"mean_charges_e": {"Rb": 0.81, "Ce": 1.81, "Pa": 2.12, "Se": -1.23}, "mean_basin_volumes_Å3": {"Rb": 29.8, "Ce": 21.6, "Pa": 21.6, "Se": 40.6}}, "ground_state": {"method": "r²SCAN+rVV10", "program": "our DFT code", "energy_above_hull_meV_per_atom": 24, "magnetic_order": "ferrimagnetic", "kind_of_order_is_decided_in_this_method": false}, "notes_on_the_results": {"notes": ["The basins leave out 5% of the cell, where the density is under 0.001 electrons per bohr³.", "The remaining notes are on the crystal's structure and ground state.", "The ground state's moments on protactinium are the spins alone, without the orbital moments that spin–orbit coupling brings. The real moments on protactinium, and their order, may be quite different, or they may vanish.", "The magnetic order is undecided, since the lowest states are too close to rank with confidence."]}, "run_times": {"this_property": ["Our DFT code, r²SCAN+rVV10 single point with Bader charges (11 atoms, 100 k-points, spin-polarised): 1.9 min on 16 vCPUs (Intel Xeon)."]}}